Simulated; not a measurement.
{"formula": "GaN", "space_group": "P6_3mc", "property": "point defect", "of": {"defect": "Ca on Ga's site"}, "method": {"name": "r²SCAN supercell at one k-point, searched from several starting structures in PBEsol, corrected for its size, and set against HSE06's band edges, with the energies of the states that are stable or nearly so from a larger supercell of 140 atoms", "program": "VASP 6.6.1, with our DFT code for the band edges and the permittivity, and pydefect 0.10.1 for the correction", "known_error": "Twenty-four acceptors' levels were 0.26 eV from measured ones on average, and mostly too deep, and localised holes were up to 0.8 eV too deep; formation energies were 0.5 eV off for Schottky and Frenkel pairs, nearly all in halides, and a like calculation of neutral oxygen vacancies was 0.8 eV off; those tests had no larger supercell, with which 21 acceptors' error fell from 0.22 to 0.16 eV."}, "notes": ["Charges from +1 to −1 were calculated, in a supercell of 72 atoms whose images lie 9.5 Å apart. There, at one mean-value k-point, away from Γ, VASP relaxed nine defect structures with PBEsol, and then, with r²SCAN, the best at each charge that the defect held. A relaxation stops, often at its first step in the second functional, once it is predicted to gain under 4 meV more in the first or 8 meV in the second, and that gain is counted. One that runs out of steps may have up to 50 meV left. The size correction (after Kumagai and Oba) uses a static permittivity of 9.6 to 10.6 by axis.", "N₂ is taken as no richer than at 1000 K and 1 bar, and all else is at 0 K.", "The remaining notes are on the crystal's structure and ground state.", "The gap in r²SCAN is typically 20 to 30% too narrow, by our tests."], "caution": "Some of these results are doubtful; see the notes after them.", "values": {"host_band_gap_eV": 3.2, "stable_charges": [0, -1], "further_charges_may_be_stable": true, "transition_levels": [{"charges": "0/-1", "above_valence_band_eV": 0.74, "below_conduction_band_eV": 2.46, "kind": "hole localised at the defect"}], "formation_energy_with_fermi_level_at_valence_band_top_eV": {"0": 3.21, "-1": 3.95}, "formation_energy_with_fermi_level_in_mid_gap_eV": 2.35, "growth_for_these_energies": {"favours_the_defect": "most", "chemical_potentials_from_elements_at_0_K_eV": {"Ca": -1.28, "Ga": -0.28}, "in_equilibrium_with": ["N₂ gas at 1000 K and 1 bar", "solid CaGaN from the Materials Project"]}, "unpaired_electrons": {"0": 1, "-1": 0}}, "measured": ["Measured on GaN (P63mc): defect level above the valence band 169 meV (for Ca, acceptor, ion-implanted, approximate).", "Measured on GaN (P63mc): defect level above the valence band 169 meV (for Ca, acceptor).", "Measured on GaN (P63mc): defect level above the valence band 0.5 eV (for Ca, acceptor, -/0, Ga site, photoluminescence)."], "structure": {"cell": {"a": 3.183, "c": 5.183}, "sites": [["Ga", "2b", "1/3", "2/3", 0], ["N", "2b", "1/3", "2/3", 0.3768]], "relaxed_in": "r²SCAN", "starting_structure": "a calculated one from the Materials Project"}, "ground_state": {"method": "r²SCAN", "program": "our DFT code", "energy_above_hull_meV_per_atom": 0, "magnetic_order": "none"}, "notes_on_the_results": {"notes": ["Aligned by the mean electrostatic potential, HSE06's valence-band top lies 0.56 eV below r²SCAN's, and its conduction-band bottom 0.30 eV above r²SCAN's, whose gap is 2.34 eV with the supercell's settings. Unless it is said below, a deep level stays put while those edges move, so its depth changes by that edge's shift.", "With r²SCAN, VASP also relaxed the states that are stable or nearly so in a larger supercell, of 140 atoms whose images lie 12.2 Å apart, and corrected them likewise. That changed their energies by +0.07 eV at 0, +0.12 eV at 0 with the hole trapped, +0.11 eV at 0 with the hole trapped in another way and −0.18 eV at −1. The results include those changes, while the structures, the relaxation that follows a capture and any other state's energy are the first cell's. Counting from the valence-band top, the first cell alone gave (0/−1) at 1.03 eV. A still larger cell might move (0/−1) and the formation energy by up to as much again, either way.", "At the level (0/−1) the hole is localised on a single N (one with 1 Ca and 3 Ga neighbours). Its energy is taken from the orbital that it empties, in the distorted cell with that orbital filled, since r²SCAN would spread it out, and moves with the valence-band top from r²SCAN to HSE06. It isn't known whether the defect can turn positive, since no starting structure put a second hole into the first one's distortion.", "At a charge of −1, it has 4 N at 2.20 to 2.24 Å, where Ga had 4 N at 1.95 Å. At a charge of 0 the defect has the localised hole. 40% of its orbital is on one N, with 23% in all on two more N and 8% on one Ca nearby. The first N's 3 bonds to Ga, of 1.88 Å, lengthen by between 0.02 and 0.06 Å, and its bond to Ca, of 2.20 Å, lengthens by 0.02 Å.", "The following capture's numbers are only for information, and aren't settled, since the carrier is loosely trapped, and in GaN such a one's emission came out 0.8 eV too low. At a charge of 0 the defect can capture an electron from the conduction-band bottom, which frees 2.46 eV. The atoms then move, by 1.8 amu^½ Å in mass-weighted distance, and give 0.49 eV to phonons, so the emission peaks at 1.97 eV. Of that relaxation, 0.19 eV is the correction for the cell's size, mostly for the ions' polarisation beyond it. The motion and its forces are only those within the cell. By the forces that set off that motion, the phonons' mean energy is 55 meV, and so the Huang–Rhys factor is 9.0. That makes the band 0.39 eV wide at half its height in the cold, and 0.44 eV at 300 K. The two states' parabolas cross 2.0 eV up, which is the classical barrier to capture without light. Any error in HSE06's gap passes into these energies.", "These numbers aren't settled, and are only for information. With the Fermi level at the valence-band top, the formation energy came out at 3.91 eV at a charge of +1.", "In GaN, two holes that spread as far over their neighbours as this one still came out about 0.2 eV too deep in the larger supercell. Only the nearest neighbours are listed, so longer bonds may be left out. HSE06 often makes so wide a gap too narrow, by a few tenths of an eV or, in the widest, by over 2 eV, so levels may lie further from one edge or both than is given, and one just inside the true gap may be missed. The edges' error also passes into the formation energies of charged states, and of those with a shallow or localised carrier."]}, "run_times": {"this_property": ["Our DFT code, r²SCAN single point (4 atoms, 245 k-points): 5 s on 4 vCPUs (AMD EPYC).", "Our DFT code, HSE06 single point (4 atoms, 245 k-points): 9 s on 16 vCPUs (AMD EPYC).", "Our DFT code, r²SCAN single point with band energies (4 atoms, 486 k-points, bands at 4 k-points): 3 s on 4 vCPUs (AMD EPYC).", "Our DFT code, r²SCAN DFPT Γ-point phonons, permittivity and Born charges with their ground state (4 atoms, 486 k-points, 486-point k-mesh for the density and further k-points of its own for the field's response): 17 s on 4 vCPUs (AMD EPYC).", "pydefect, finite-size charge corrections, 18 runs: 2 to 3 s each on 4 vCPUs, summing to 38 s.", "Its runs, timed or not, include those on the perfect crystal, and any on an element, but not those behind its hull of competing phases."]}}